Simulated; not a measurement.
{"material": "amorphous Ge₃₁Si₂₆Se₂₂Te₂₁", "family": "selector and phase-change alloys", "design": {"base": "Te", "second": "Si", "second_percent": 26, "third": "Ge", "third_percent": 31, "fourth": "Se", "fourth_percent": 22}, "nominal_atomic_percent": {"Ge": 31.0, "Se": 22.0, "Si": 26.0, "Te": 21.0}, "method": "One cell of this glass, which learned potentials quenched from the melt and DFT then relaxed. One cell's values scatter about the glass's. The melts were cooled under a load, which was chosen to bring six trial glasses near their measured densities. So fast a quench leaves more disorder than a real glass has, and the composition may really crystallise or unmix. VASP then calculated the cells in r²SCAN+rVV10 at one k-point, without spin. A cell counts as relaxed if no force is over 0.15 eV/Å. A learned potential proposes how the ions follow a strain or a field, and directions in which it slides are pinned. That can leave one cell's modulus a fifth too high. The moduli are Voigt's averages, an upper bound. Neighbours are counted within 0.4 Å of the sum of their covalent radii but not across four-membered rings, and their means are over the atoms. The mean bond length averages each kind of bond's median. The formation energy is from the elements' crystals and molecules, whose runs had their own cutoff and k-meshes, with no correction. The electrons' responses are plain r²SCAN's. The spectrum is of independent electrons on a finer mesh, with the empty bands raised by HSE06's shift. Tauc's line is fitted where α is 100,000 to 400,000 per cm. The index is at 1550 nm, from that spectrum alone. The index leaves out the defects' absorption, below the Tauc gap or under 0.25 eV in r²SCAN. A nearly gapless cell's index can be a fifth from the others'.", "check_against_measurements": {"summary": "Against measurements on chalcogenide films and glasses, this method's mean error, and its root-mean-square error in a change, were: density 3% low and 4% (32 cases, and 1 with no value); Young's modulus 14% low and 20% (32 cases); index 7% high and 11% (18 cases); dielectric constant κ 4% high and 24% (8 cases, and 2 with no value); Tauc gap 22% low and 29% (27 cases). Over amorphous materials of all sorts, they were 1% high and 2% for 50 bond lengths, and 1% high and 13% for 53 coordination numbers. Between like materials the Tauc gap did no better than predicting no change. There were too few cases to judge dielectric constant κ. No formation energy or thermal conductivity was compared.", "properties": {"density": {"bar": "met", "least_change_taken_as_resolved": "10%"}, "Young's modulus": {"bar": "missed, with an error in a change of 20%, against a bar of 13% and 44% for predicting no change", "least_change_taken_as_resolved": "22%"}, "refractive index": {"bar": "missed, with an error in a change of 11%, against a bar of 3.5% and 22% for predicting no change", "least_change_taken_as_resolved": "13%"}, "mean bond length": {"bar": "missed, with an error in a change of 2.7% among films, against a bar of 2% and 22% for predicting no change", "least_change_taken_as_resolved": "4%"}, "mean coordination number": {"bar": "missed, with an error in a change of 13% (15% among films), against a bar of 10% and 69% for predicting no change", "least_change_taken_as_resolved": "17%"}}, "failed": {"Tauc gap, between like materials": "an error in a change of 29%, against a bar of 9% and 24% for predicting no change"}}, "atoms_in_the_cell": {"Ge": 31, "Se": 22, "Si": 26, "Te": 21}, "density_g_per_cm3": 4.414, "youngs_modulus_gpa": 35.812, "mean_coordination": 3.12, "mean_bond_length_angstrom": 2.468, "formation_energy_ev_per_atom": -0.041, "static_dielectric_constant": 15.554, "refractive_index": 3.49, "tauc_gap_ev": 1.025, "bulk_modulus_gpa": 24.604, "shear_modulus_gpa": 14.24, "electronic_dielectric_constant": 10.866, "hse06_gap_between_levels_at_gamma_ev": 0.717, "failures": [], "structure_from_the_learned_potential": {"cubic_cell_side_angstrom": 14.104, "positions_angstrom": {"Ge": [[13.688, 2.224, 7.288], [1.246, 0.353, 7.131], [11.828, 10.74, 3.977], [0.973, 6.248, 11.54], [8.427, 8.307, 3.407], [11.625, 6.392, 3.915], [13.906, 10.55, 13.58], [13.69, 8.378, 0.554], [13.765, 7.318, 9.724], [1.321, 8.892, 8.654], [1.655, 7.929, 1.741], [4.523, 13.684, 1.421], [4.863, 10.94, 10.325], [8.281, 9.703, 12.19], [8.544, 11.763, 3.937], [4.059, 5.091, 3.114], [14.052, 10.893, 4.992], [0.158, 13.38, 5.258], [4.187, 7.797, 6.564], [4.866, 0.267, 7.927], [4.583, 8.565, 10.969], [10.84, 12.981, 3.562], [1.573, 10.606, 11.874], [5.146, 11.307, 4.632], [5.103, 3.29, 10.649], [5.264, 0.864, 10.239], [2.416, 8.273, 12.105], [3.826, 12.207, 8.401], [5.504, 3.776, 13.277], [2.137, 7.946, 4.962], [11.251, 4.882, 1.9]], "Se": [[10.949, 10.219, 8.808], [11.789, 2.059, 5.819], [7.258, 6.076, 12.051], [8.655, 0.433, 8.404], [12.015, 1.759, 12.915], [11.218, 5.543, 7.29], [9.666, 5.875, 0.345], [11.66, 13.656, 10.057], [13.566, 1.629, 2.405], [13.096, 3.163, 9.412], [1.151, 6.334, 3.422], [10.547, 5.072, 10.933], [7.196, 12.105, 6.105], [6.702, 14.047, 2.337], [2.53, 3.158, 3.373], [8.225, 7.323, 8.558], [7.536, 1.856, 5.424], [8.572, 0.954, 12.016], [4.765, 6.828, 9.386], [3.403, 10.949, 6.43], [2.929, 3.828, 9.576], [6.937, 3.873, 9.171]], "Si": [[3.637, 11.85, 12.209], [6.413, 8.158, 12.502], [12.289, 11.428, 10.264], [10.98, 6.532, 12.735], [6.062, 1.737, 3.648], [11.516, 8.29, 9.895], [13.301, 6.488, 13.226], [10.705, 0.031, 12.104], [6.984, 0.164, 6.851], [11.83, 10.632, 12.429], [7.489, 14.024, 10.319], [3.124, 3.766, 7.326], [10.296, 6.505, 9.149], [3.791, 1.557, 4.33], [13.212, 5.267, 8.431], [12.536, 0.569, 4.208], [3.306, 1.518, 6.638], [3.342, 7.431, 0.089], [10.566, 8.717, 11.98], [1.568, 12.941, 9.016], [0.457, 10.969, 9.692], [11.711, 1.306, 1.05], [6.844, 6.02, 9.789], [10.548, 12.239, 13.491], [11.53, 13.111, 1.278], [3.606, 0.038, 11.771]], "Te": [[2.845, 13.531, 3.407], [9.927, 2.598, 2.224], [2.227, 9.975, 3.227], [7.509, 11.315, 10.091], [9.018, 5.965, 4.4], [8.29, 11.386, 0.061], [5.726, 7.982, 0.824], [11.595, 8.689, 2.145], [1.282, 0.454, 10.949], [14.02, 12.548, 1.116], [14.072, 8.604, 6.387], [4.812, 5.126, 6.008], [0.748, 4.547, 6.437], [3.146, 4.924, 14.047], [3.686, 1.483, 13.872], [13.552, 4.499, 0.647], [12.4, 12.322, 6.781], [4.55, 11.309, 0.382], [6.386, 3.83, 2.38], [9.817, 9.749, 5.363], [5.906, 8.647, 4.609]]}}, "structure_relaxed_by_dft": {"cubic_cell_side_angstrom": 14.067, "positions_angstrom": {"Ge": [[13.611, 2.157, 7.298], [1.204, 0.289, 7.112], [11.775, 10.669, 3.826], [1.005, 6.217, 11.471], [8.264, 8.177, 3.367], [11.619, 6.51, 3.915], [13.868, 10.578, 13.531], [13.692, 8.396, 0.518], [13.72, 7.314, 9.695], [1.357, 8.843, 8.607], [1.661, 7.869, 1.726], [4.575, 13.658, 1.422], [4.853, 10.918, 10.277], [8.272, 9.681, 12.124], [8.464, 11.675, 3.9], [4.025, 5.164, 3.337], [13.879, 10.868, 5.051], [0.315, 13.321, 5.097], [4.047, 7.683, 6.705], [4.87, 0.247, 7.869], [4.581, 8.548, 10.947], [10.767, 12.915, 3.523], [1.567, 10.591, 11.823], [5.156, 11.099, 4.627], [5.158, 3.281, 10.601], [5.276, 0.851, 10.192], [2.405, 8.275, 12.04], [3.823, 12.157, 8.354], [5.591, 3.815, 13.183], [2.008, 7.775, 4.99], [11.308, 4.943, 1.896]], "Se": [[10.907, 10.252, 8.717], [11.712, 1.978, 5.834], [7.283, 6.044, 11.978], [8.652, 0.531, 8.372], [11.963, 1.822, 12.904], [11.174, 5.458, 7.259], [9.672, 5.916, 0.341], [11.66, 13.674, 10.034], [13.493, 1.654, 2.464], [13.053, 3.141, 9.42], [0.932, 6.3, 3.356], [10.518, 5.09, 10.888], [7.223, 12.075, 6.124], [6.741, 0.003, 2.355], [2.493, 3.218, 3.444], [8.19, 7.328, 8.459], [7.518, 1.915, 5.413], [8.554, 0.971, 11.982], [4.716, 6.741, 9.426], [3.381, 10.804, 6.453], [2.897, 3.801, 9.632], [7.005, 3.841, 9.112]], "Si": [[3.617, 11.832, 12.169], [6.432, 8.122, 12.462], [12.255, 11.433, 10.215], [10.963, 6.567, 12.673], [6.018, 1.766, 3.674], [11.483, 8.297, 9.784], [13.291, 6.535, 13.127], [10.692, 0.073, 12.086], [7.001, 0.184, 6.809], [11.785, 10.649, 12.382], [7.511, 13.99, 10.27], [3.061, 3.713, 7.394], [10.256, 6.499, 9.076], [3.745, 1.579, 4.351], [13.166, 5.244, 8.439], [12.502, 0.485, 4.242], [3.25, 1.498, 6.643], [3.367, 7.409, 0.061], [10.551, 8.737, 11.888], [1.575, 12.875, 8.997], [0.457, 10.92, 9.643], [11.642, 1.369, 1.08], [6.852, 5.997, 9.71], [10.509, 12.238, 13.465], [11.496, 13.135, 1.268], [3.633, 0.051, 11.748]], "Te": [[2.857, 13.503, 3.369], [9.893, 2.7, 2.265], [2.299, 9.846, 3.313], [7.487, 11.305, 9.999], [9.01, 5.855, 4.315], [8.26, 11.33, 0.054], [5.779, 7.907, 0.829], [11.532, 8.688, 2.029], [1.288, 0.424, 10.951], [13.994, 12.615, 1.041], [13.91, 8.626, 6.414], [4.823, 5.052, 6.115], [0.72, 4.481, 6.446], [3.17, 4.92, 13.768], [3.752, 1.493, 13.846], [13.542, 4.508, 0.524], [12.453, 12.318, 6.808], [4.386, 11.268, 0.427], [6.246, 3.879, 2.403], [9.792, 9.647, 5.256], [6.119, 8.568, 5.126]]}}, "run_times": ["melt and quench on a learned NEP in LAMMPS, and an anneal on PET-MAD-S 1.6, 6 runs (100 atoms): 1,159 to 1,689 s each on 4 vCPUs (AMD EPYC).", "r²SCAN+rVV10 relaxation in VASP, 6 runs (100 atoms): 347 to 2,303 s each on 16 vCPUs (AMD EPYC).", "r²SCAN response to a field in VASP, 4 runs (100 atoms): 2,263 to 4,394 s each on 16 vCPUs (AMD EPYC).", "r²SCAN+rVV10 force constants in VASP, 4 runs (100 atoms): 376 to 1,238 s each on 16 vCPUs (AMD EPYC).", "r²SCAN+rVV10 elastic constants in VASP, 6 runs (100 atoms): 773 to 1,198 s each on 16 vCPUs (AMD EPYC).", "HSE06 levels in VASP, 4 runs (100 atoms): 122 to 287 s each on 16 vCPUs (AMD EPYC).", "r²SCAN optical spectrum in VASP, 4 runs (100 atoms): 450 to 908 s each on 16 vCPUs (AMD EPYC)."]}